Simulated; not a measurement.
{"what": "Modifying a surface, as before an etch: added F, on bare Al(110)", "coverage": "8 F atoms in the cell, which is 8.9 per nm², or 1 for each (1×1) cell of the unreconstructed face", "series": "The coverage changes, through 1, 2, 4, 6, 8, 12, 16 and 24 in the cell.", "method": "Plane-wave PAW DFT in our DFT code, with a smooth cutoff centred on 570 eV, a shifted 3×4 mesh, a dipole correction, and Gaussian smearing of 0.2 eV, extrapolated to zero. Slabs and gases were relaxed in r²SCAN+rVV10. RPBE and rev-vdW-DF2 are single points on the r²SCAN+rVV10 structures and lattice, and of those only rev-vdW-DF2 has dispersion. The cell keeps the untreated lattice, so a modified layer can be strained. Energies have no zero-point, thermal or spin–orbit terms, and none is a barrier. Each slab's energy had a search for lower electronic states, spin-polarised ones included. Each gas is the lowest of a few shapes, in each functional's own lowest spin, which needn't be the measured ground state.", "starting_surface": "Al₆₄, over 90.0 Å². The slab was cut from the bulk crystal, with 8 atomic layers. The lowest 3 are held at the bulk's places.", "search": "Basin hopping with short anneals, on the learned potentials PET-MAD-XS and PET-MAD-S (1.6), which have no spin, tried 11,234 structures, with the added atoms on the surface, in its bonds and beneath it. From the lowest, 400 more were tried on another learned potential. The lowest structures at a lower coverage (repeated at other sites) and with other added elements were also tried here, first on a learned potential. The surface's own atoms could move, but none was added or lost. A structure didn't count if a molecule had come off, if two like added atoms had bonded, if one lay among the held atoms, or if it stood over 6 Å above the starting top. DFT calculated 20 of them and relaxed 11, with PET-MAD-S choosing the optimiser's steps. DFT ranked them without spin, apart from the few that had a search for lower states. The lowest in this cell needn't be the real surface's form, nor one that it can reach.", "known_errors": "This kind's check against measurements passed for structures, and missed for energies and levels. In r²SCAN+rVV10, 25 bond lengths of adatoms on metals, Si and Ge were off by a mean 1.3% (0.03 Å), and the commonest site was right in all 30 layers, though for I on Ni(100) the lowest structure was a rebuilt one, and not the measured overlayer. It overbound H, O, Cl and I on metals by a mean 12% of the bond to the free atom (0.41 eV in 14 cases, against a mark of 8%), and by 28% in the four with a halogen. On those 14, rev-vdW-DF2 erred by 12% and RPBE by 5%. They take the lowest calculated coverage, which can be below the measured one. In r²SCAN+rVV10, eight changes of a work function, ionisation energy or electron affinity were off by a mean 38% (0.51 eV, against a mark of 25%), and 11 of 12 measured signs were right. The largest error was 87% (2.6 eV), for O on diamond, where the search found a rebuilt layer that the real surface needn't have. Against nine measured enthalpies of reactions among main-group gases, the bare electronic energies were off by a mean 2% (0.16 eV) in r²SCAN+rVV10, 8% in RPBE, 5% in rev-vdW-DF2 and 2% in HSE06. Against four of tungsten's fluorides, which also lack spin–orbit coupling, r²SCAN+rVV10 overbound by a mean 7% (0.9 eV). Removal energies haven't been checked against measurements, and aren't etch rates. They can jump by several eV between coverages, with how well the hole heals. Of about 1,600 whose remaining atoms another calculation also reached, a fifth were over 10% lower with the rest in its lowest known form. RPBE's removal energies can be far below the others'. In one test each on Si, TiN and HfO₂, relaxing the slabs in RPBE at its own volume raised them by 1, 5 and 19% (up to 0.65 eV), which closed under a fifth of that difference. A second search, twice as hard and from another seed, ended over 0.05 eV a cell above or below the first in 3 of 78 plain overlayers, and in 33 of 76 rebuilt layers. Those 33 differed by a median 3% of the mean reaction energy (0.04 eV), and four by over 10%. On the same structures and one k-point, VASP differed from our DFT code by a mean 0.7% in both 173 reaction energies (0.01 eV) and 100 removal energies (0.03 eV). Lower structures can still have been missed. A rebuilt layer's shift of levels depends on the structure that its search ended in, which all the methods share. In 76 such layers a second search moved it by a mean 22% (0.24 eV) in r²SCAN+rVV10, and by up to 2 eV, with a change of sign. It moved 78 plain overlayers' shifts by a mean 4%, and seven of those by 0.05 to 0.5 eV.", "lowest_structure_in_r²SCAN+rVV10": "Back bonds broken in the cell: 14. Added atoms that lie beneath a neighbour: 4. Atoms other than H, N, O, S and halogens that lie over 1.2 Å from the starting places that they best match: 2 Al (up to 5.1 Å; 2 lifted by over 1.5 Å, and at most 2.9). New bonds among the surface's own atoms: 1 Al–Al.", "reaction_energies_eV (negative is downhill)": [{"reaction": "1/2 F₂(g) → F(surface)", "mean_from_the_starting_surface": {"r²SCAN+rVV10": -4.78, "RPBE": -4.26, "rev-vdW-DF2": -4.55}, "methods_on_its_sign": "they agree", "mean_from_6_to_8_in_the_cell": {"r²SCAN+rVV10": -4.71, "RPBE": -4.28, "rev-vdW-DF2": -4.52}}, {"reaction": "F(g) → F(surface)", "mean_from_the_starting_surface": {"r²SCAN+rVV10": -5.65, "RPBE": -5.24, "rev-vdW-DF2": -5.73}, "methods_on_its_sign": "they agree"}, {"reaction": "HF(g) → F(surface) + 1/2 H₂(g)", "mean_from_the_starting_surface": {"r²SCAN+rVV10": -1.97, "RPBE": -1.56, "rev-vdW-DF2": -1.84}, "methods_on_its_sign": "they agree"}], "taking_off_an_atom": {"about": "The energy to take one atom of the surface into the gas, alone or with ligands from within 5 Å. PET-MAD-S ranked up to 12 unlike atoms that have enough within that reach, mostly with only their own and the nearest others, and DFT relaxed what the easiest of those left behind. That had no further search, so each value is an upper bound on its reaction's energy in this cell. A lone atom was taken from a modified site. Bonds and moves are net changes, since a like atom can drop into the hole. Only these products were tried.", "from_this_surface": [{"leaves_as": "AlF(g)", "its_unpaired_electrons_in_r²SCAN+rVV10": 0, "energy_eV": {"r²SCAN+rVV10": 2.99, "RPBE": 2.04, "rev-vdW-DF2": 2.4}, "methods_on_the_sign": "they agree", "bonds_cut": {"Al–Al": 6, "Al–F": 2}, "net_bonds_gained_by_the_rest": {"Al–Al": 1}, "its_ligands": "It had none of its 1 ligand, and took 1 from other atoms.", "atoms_tried": 5, "largest_move_of_the_rest_Å": 1.02}, {"leaves_as": "AlF₃(g)", "its_unpaired_electrons_in_r²SCAN+rVV10": 0, "energy_eV": {"r²SCAN+rVV10": 2.29, "RPBE": 1.32, "rev-vdW-DF2": 1.88}, "methods_on_the_sign": "they agree", "bonds_cut": {"Al–F": 5, "Al–Al": 1}, "net_bonds_gained_by_the_rest": {"Al–F": 2}, "its_ligands": "It had 3 of its 3 ligands, but by the net change it left 1 of those behind, and took 1 from other atoms.", "atoms_tried": 4, "largest_move_of_the_rest_Å": 1.58}], "from_the_starting_surface": [{"leaves_as": "Al(g)", "its_unpaired_electrons_in_r²SCAN+rVV10": 1, "energy_eV": {"r²SCAN+rVV10": 3.92, "RPBE": 3.27, "rev-vdW-DF2": 3.48}, "methods_on_the_sign": "they agree", "bonds_cut": {"Al–Al": 7}, "atoms_tried": 3, "largest_move_of_the_rest_Å": 0.09}]}, "the_modified_layer": {"about": "All in r²SCAN+rVV10, as means over each group. For the surface's own atoms, two numbers are the values before and after the modification. Bonds are judged by distance. A back bond joins two of the starting surface's atoms, other than H and terminal groups, and counts as broken once it's 25% longer or another atom has gone into it. ICOHP (more negative for a stronger covalent bond, and not a bond energy) and the bond order ICOBI come from our DFT code's own, still provisional projection, and compare only between bonds of the same elements. Bader's charges are left out where their basins are in doubt. Löwdin's depend on the projection, and show only trends.", "added_atoms": [{"atoms": "4 F, bonded to 2 Al, with at least one of those over 0.6 Å above it", "height_over_those_Å": 0.36, "Bader_charge_e": -0.95, "Löwdin_charge_e": -0.46, "F–Al": {"length_Å": 1.815, "ICOHP_eV": -4.83, "ICOBI": 0.37}}, {"atoms": "2 F, bonded to 1 Al", "height_over_those_Å": 1.4, "Bader_charge_e": -0.86, "Löwdin_charge_e": -0.53, "F–Al": {"length_Å": 1.627, "ICOHP_eV": -7.9, "ICOBI": 0.68}}, {"atoms": "2 F, bonded to 2 Al", "height_over_those_Å": 0.09, "Bader_charge_e": -0.9, "Löwdin_charge_e": -0.48, "F–Al": {"length_Å": 1.82, "ICOHP_eV": -4.79, "ICOBI": 0.37}}], "lowest_and_highest_added_atom_over_the_starting_top_Å": [1.75, 4.27], "mean_distance_to_the_nearest_like_added_atom_Å": {"F": 2.49}, "the_surface's_atoms": [{"atoms": "4 Al, bonded to 1 F of the added atoms", "rise_Å": -0.03, "Bader_charge_e": [-0.07, 0.39], "change_of_Löwdin_charge_e": 0.33, "back_bonds_an_atom": {"before": 7.0, "kept": 6.5, "broken": 0.5}, "kept_back_bonds": {"to": "Al", "length_Å": [2.787, 2.789], "ICOHP_eV": [-2.17, -2.26], "ICOBI": [0.363, 0.346]}}, {"atoms": "2 lifted Al, bonded to 5 F of the added atoms", "rise_Å": 2.87, "Bader_charge_e": [-0.07, 2.63], "change_of_Löwdin_charge_e": 1.55, "back_bonds_an_atom": {"before": 7.0, "kept": 0.0, "broken": 7.0, "new": {"Al": 1.0}}}], "broken_back_bonds_in_the_cell": 14}, "levels_eV": {"work_function_before_and_after": {"r²SCAN+rVV10": [4.18, 5.53], "RPBE": [4.03, 5.36], "rev-vdW-DF2": [4.26, 5.6]}, "its_change": {"r²SCAN+rVV10": 1.36, "RPBE": 1.33, "rev-vdW-DF2": 1.34}}, "other_structures": {"others_that_r²SCAN+rVV10_relaxed_to_within_0.01_to_0.2_eV_a_cell": 2, "some_with_other_sites_or_bonds (which needn't be the next lowest)": [{"r²SCAN+rVV10_energy_above_this_one_eV_a_cell": 0.04, "added_atoms": "3 F bonded to 1 Al; 3 F bonded to 2 Al, with at least one of those over 0.6 Å above it; 2 F bonded to 2 Al. Broken bonds of the surface's own: 13."}, {"r²SCAN+rVV10_energy_above_this_one_eV_a_cell": 1.1, "added_atoms": "8 F bonded to 2 Al. Broken bonds of the surface's own: 0. New ones: 1."}]}, "structure": {"about": "Relaxed in r²SCAN+rVV10, in Cartesian Å, and without its 40 deepest atoms.", "cell": [[11.281, 0.0, 0.0], [0.0, 7.977, 0.0], [0.0, 0.0, 29.0]], "added": ["F 1.53 7.72 16.08", "F 1.53 4.25 16.08", "F 2.64 1.99 14.78", "F 0.38 1.99 14.76", "F 0.26 7.80 13.62", "F 0.26 4.17 13.62", "F 2.75 7.84 13.56", "F 2.75 4.13 13.56"], "others": ["Al 1.51 0.57 14.68", "Al 1.51 3.42 14.68", "Al 11.20 7.93 11.82", "Al 11.20 4.04 11.82", "Al 8.46 7.97 11.77", "Al 8.46 3.99 11.77", "Al 2.84 7.92 11.75", "Al 2.84 4.05 11.75", "Al 1.39 1.99 10.60", "Al 4.24 1.99 10.56", "Al 7.03 1.99 10.56", "Al 7.03 5.98 10.54", "Al 4.27 5.98 10.52", "Al 9.89 1.99 10.47", "Al 1.38 5.98 10.46", "Al 9.87 5.98 10.43", "Al 5.64 3.98 9.07", "Al 5.64 0.01 9.07", "Al 8.44 3.98 9.02", "Al 8.44 0.01 9.02", "Al 2.83 0.01 9.00", "Al 2.83 3.98 9.00", "Al 11.28 3.97 8.99", "Al 11.28 0.01 8.99"]}, "run_times": ["r²SCAN+rVV10 relaxation of the starting surface in our DFT code, with other functionals' single points (64 atoms): 290 s on 16 vCPUs (AMD EPYC).", "r²SCAN+rVV10 relaxations of a gas in our DFT code, with other functionals' single points, 7 runs (1 to 4 atoms): 29 to 1,851 s each on 8 vCPUs (AMD EPYC, Intel Xeon).", "relaxations with the treatment undone, on the learned potential PET-MAD-S (1.6): 48 s on 32 vCPUs (Intel Xeon).", "r²SCAN+rVV10 relaxations of the surfaces that products leave behind, in our DFT code, with other functionals' single points, 2 runs (63 to 70 atoms): 539 to 1,055 s each on 32 vCPUs (AMD EPYC, Intel Xeon).", "basin hopping on the learned potentials PET-MAD-XS and PET-MAD-S (1.6), 2 runs (72 atoms): 1,123 to 1,384 s each on 16 vCPUs (AMD EPYC).", "random changes to structures, with no calculation, 2 runs: 5 to 6 s each on 4 vCPUs (AMD EPYC, Intel Xeon).", "relaxations with a learned potential, and not DFT, 4 runs (72 atoms): 1 to 33 s each on one shared H100.", "r²SCAN+rVV10 relaxations of a coverage's candidates in our DFT code, with other functionals' single points (72 atoms): 3,146 s on 32 vCPUs (Intel Xeon)."]}